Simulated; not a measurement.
{"formula": "RbKSiS3", "space_group": "C2/m", "property": "band gap", "method": {"name": "HSE06, without phonons or spin–orbit coupling, but for the values that name the coupling", "program": "dft", "known_error": "In our tests on 150 semiconductors to which it gave 1 to 4 eV, HSE06 missed the measured gap by 0.3 eV on average, and was up to about 1 eV too narrow in ionic ones."}, "notes": ["Coordinates of k are in the reciprocal axes of the conventional cell."], "values": {"band_gap_eV": 3.84, "gap_type": "indirect", "valence_top_at": "Γ", "conduction_bottom_at": "zone-boundary point k = (1, 0, −0.5)", "least_direct_gap_eV": 3.92, "least_direct_gap_at": "zone-boundary point k = (1, 0, −0.5)", "band_gap_with_spin_orbit_eV": 3.84}, "structure": {"cell": {"a": 13.036, "b": 6.716, "c": 9.427, "beta": 126.4}, "sites": [["Rb", "4i", 0.1968, 0, 0.8144], ["K", "4i", 0.4187, 0, 0.6372], ["Si", "4i", 0.1199, 0, 0.1841], ["S", "4g", 0, 0.241, 0], ["S", "4i", 0.117, 0, 0.4011], ["S", "4i", 0.2977, 0, 0.2332]], "relaxed_in": "r²SCAN+rVV10", "starting_structure": "a calculated one from the Open Quantum Materials Database"}, "ground_state": {"method": "r²SCAN+rVV10", "program": "dft", "energy_above_hull_meV_per_atom": 0, "band_gap_eV": 3.14, "magnetic_order": "none"}, "notes_on_the_results": {"notes": ["Spin–orbit coupling doesn't change the gap in r²SCAN on this structure, and so is taken not to change HSE06's.", "The remaining notes are on the crystal's structure and ground state.", "The crystal's relaxation began in space group P-1 with 12 atoms in the primitive cell, and ended within 0.03 Å of the higher symmetry of space group C2/m."]}, "run_times": {"this_property": ["HSE06 single point with band energies (12 atoms, 18 k-points, bands at 8 k-points): 7 s on 16 vCPUs (AMD EPYC).", "r²SCAN single point (12 atoms, 40 k-points): 6 s on 4 vCPUs (AMD EPYC).", "r²SCAN single point (12 atoms, 120 k-points): 4 s on 16 vCPUs (AMD EPYC).", "r²SCAN single point with band energies (12 atoms, 40 k-points, bands at 125 k-points): 10 s on 16 vCPUs (Intel Xeon).", "r²SCAN single point with band energies (12 atoms, 40 k-points, bands at 14 k-points): 7 s on 4 vCPUs (AMD EPYC).", "r²SCAN+SOC single point with band energies (12 atoms, 40 k-points, with a search for the band edges over many further k-points): 7 s on 16 vCPUs (AMD EPYC).", "Together these used 8.3 vCPU-minutes.", "Of these, the runs added for a study of the band edges with spin–orbit coupling (methods run: r²SCAN, r²SCAN+SOC) used 6.5 vCPU-minutes.", "A calculation may also rest on runs that weren't added for it."]}}